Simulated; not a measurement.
{"formula": "Sr3LaAs3", "space_group": "P2_13", "property": "band gap", "method": {"name": "HSE06, without phonons or spin–orbit coupling, but for the values that name the coupling", "program": "dft", "known_error": "In our tests on 150 semiconductors to which it gave 1 to 4 eV, HSE06 missed the measured gap by 0.3 eV on average, and was up to about 1 eV too narrow in ionic ones."}, "notes": ["In our tests on 16 gaps under 4 eV, HSE06 with the coupling was 0.2 eV narrower than measured on average, and it can be 1 eV narrower in an ionic crystal."], "structure": {"cell": {"a": 9.37}, "sites": [["Sr", "4a", 0.0667, 0.0667, 0.0667], ["Sr", "4a", 0.5701, 0.5701, 0.5701], ["Sr", "4a", 0.8145, 0.8145, 0.8145], ["La", "4a", 0.314, 0.314, 0.314], ["As", "12b", 0.007, 0.2503, 0.3789]], "relaxed_in": "r²SCAN+rVV10", "starting_structure": "a calculated one from the Alexandria database"}, "values": {"band_gap_eV": 1.65, "gap_type": "direct", "valence_top_at": "Γ", "conduction_bottom_at": "Γ", "least_direct_gap_eV": 1.65, "band_gap_with_spin_orbit_eV": 1.57}, "ground_state": {"method": "r²SCAN+rVV10", "program": "dft", "energy_above_hull_meV_per_atom": 0, "band_gap_eV": 1.4, "magnetic_order": "none"}, "notes_on_the_results": {"notes": ["The gap with spin–orbit coupling is HSE06's, less the 0.08 eV that the coupling takes from the gap in r²SCAN on this structure."]}, "run_times": {"this_property": ["HSE06 single point with band energies (28 atoms, 3×3×3 k-mesh, bands at 2 k-points): 57 s on 32 vCPUs (AMD EPYC).", "r²SCAN single point, 2 runs (28 atoms): 26 s (3×3×3 k-mesh) and 48 s (54 k-points) on 4 vCPUs (AMD EPYC).", "r²SCAN single point with band energies (28 atoms, 3×3×3 k-mesh, bands at 31 k-points): 51 s on 16 vCPUs (Intel Xeon).", "r²SCAN single point with band energies (28 atoms, 3×3×3 k-mesh, bands at 3 k-points): 33 s on 4 vCPUs (AMD EPYC).", "r²SCAN+SOC single point with band energies (28 atoms, 3×3×3 k-mesh, with a search for the band edges over many further k-points): 4.3 min on 16 vCPUs (AMD EPYC).", "Together these used 2.0 vCPU-hours.", "Of these, the runs added for a study of the band edges with spin–orbit coupling (methods run: r²SCAN, r²SCAN+SOC) used 90 vCPU-minutes.", "A calculation may also rest on runs that weren't added for it."]}}